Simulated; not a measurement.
{"material": "amorphous Ta₂Ti₂O₉ on monolayer MoS₂", "family": "amorphous insulators on monolayer channels", "design": {"channel": "MoS2", "host": "Ta", "guest": "Ti", "share": 0.5, "nitrogen": 0}, "what": "one periodic stack of amorphous Ta₂Ti₂O₉ and monolayer MoS₂, with two interfaces", "formula": "Mo12Ta18Ti18H8O85S24", "method": "A stack is periodic, with one perfect trigonal prismatic sheet of 12 formula units between the two faces of a film of the insulator. The film was melted and quenched alone by the learned potential PET-MAD, with every mass set to 25 u, and four hydrogens on each face, which extra anions balance (two H₂O in an oxide). Restraints kept it within 21 Å, the anions apart, and each hydrogen on an anion near its face. That potential, with D3's dispersion, laid the sheet on the film and set the stack's height. Then r²SCAN+rVV10 relaxed its atoms for up to about eight steps at Γ, and r²SCAN at one other k-point lined up the sheet and the film's middle by the potentials at their atoms. The insulator's edges are medians over 6 cells of the glass alone, which PET-MAD quenched and r²SCAN relaxed. They are from PBE0 with 1/ε∞ of exact exchange, in one snapshot of PET-MAD's zero-point and 300 K vibrations. The sheet is cut from the 2H crystal, as r²SCAN+rVV10 relaxes that. Its edges are the free sheet's in HSE06, each moved as spin–orbit coupling moves r²SCAN's. The code is our DFT code, but for the crystal, the spin–orbit shifts and the glass's ε∞, which are VASP's.", "check_against_measurements": {"summary": "This method failed its check, against 20 barriers for holes by photoemission on MoS₂ and WS₂ of one or more layers. A change of insulator was 1.31 eV off (root mean square), where 0.5 was allowed and predicting no change gives 1.28. The values were 1.0 eV off, and the worst, one each of TiO₂ and ZnO, 2.5 eV. Three changes of channel on silica were 0.95 eV off, against 0.57. Six conduction edges by internal photoemission were from 0.4 eV too low to 1.4 eV too high. These figures are from before hydrogen was tethered to the anions in the melt. The channel's gap, which the barrier for electrons subtracts, is unchecked, as are the density, the permittivity and the bonds.", "properties": {}}, "caveats": ["The barriers rest on the dipoles of the film's faces, which the potential and the assumed amount of hydrogen set, and the standard errors leave that out. The potential feels no long-range field, and nothing keeps a film unpolarised. So a stack's barriers are for the film's middle, between faces whose own can differ by 2 eV. An insulator that is grown on a sheet may meet it quite differently, and its screening of the sheet's gap isn't included.", "A stack has a gap if r²SCAN gives it over 0.3 eV at its one k-point. The others are averaged in, and the mean is unsound if they are the majority.", "By our own rule, a cell is partly crystallised if its cations' strongest Bragg peak is over half a perfect crystal's. Glassy ones have 0.15 to 0.4 of it, and some lie between.", "The hybrid's gaps of these glasses can miss those of real films by about 2 eV either way. Silica's is 9.9 eV against a measured 8.9 (Afanas'ev and Stesmans, 2000).", "The quick quench leaves defects in some films, such as molecules of water, or silicon with under four anions."], "against_photoemission": "This very pair wasn't compared. In the check's TiO₂ on monolayer MoS₂, the barrier for holes is within 0.1 eV of one group's measured value. In the check's TiO₂ on multilayer MoS₂, the barrier for holes is 2.49 eV above one group's measured value. Those two groups' measurements conflict by about 2.5 eV, once the calculated change with thickness is allowed for. This design may miss by another amount.", "this_stack": {"electron_barrier_ev": -0.118, "hole_barrier_ev": 3.18, "r2scan_gap_at_one_k_point_ev": 0.843}, "mean_of_all_stacks": {"electron_barrier_ev": 0.649, "hole_barrier_ev": 2.414, "percent_with_a_gap": 100.0}, "partly_crystallised": false, "strongest_bragg_peak_of_the_cations": 0.226, "closest_pair_across_without_hydrogen": {"atoms": "S–O", "angstrom": 3.01}, "hydrogens_on_no_anion": 0, "oxygens_with_two_or_more_hydrogens": 2, "quench_ps": 13.8, "structure_from_learned_potential": {"lattice_angstrom": [[11.0, 0.0, 0.0], [-5.5, 9.526, 0.0], [0.0, 0.0, 26.883]], "sites_fractional": [["Mo", 0.1649, 0.6599, 0.0642], ["S", 0.832, 0.3272, 0.0059], ["S", 0.8323, 0.3273, 0.1216], ["Mo", 0.3325, 0.9937, 0.0632], ["S", 0.9987, 0.66, 0.0062], ["S", 0.9983, 0.6604, 0.1218], ["Mo", 0.1661, 0.1601, 0.0637], ["S", 0.8323, 0.8266, 0.0062], ["S", 0.8322, 0.8255, 0.1218], ["Mo", 0.3328, 0.4929, 0.0639], ["S", 0.9989, 0.1594, 0.0061], ["S", 0.0, 0.1611, 0.1217], ["Mo", 0.4988, 0.8259, 0.0641], ["S", 0.1659, 0.4938, 0.0061], ["S", 0.165, 0.4926, 0.1215], ["Mo", 0.4997, 0.3269, 0.0637], ["S", 0.165, 0.9933, 0.0058], ["S", 0.166, 0.9936, 0.1213], ["Mo", 0.6658, 0.6592, 0.0638], ["S", 0.3328, 0.3264, 0.0059], ["S", 0.3329, 0.3265, 0.1215], ["Mo", 0.8333, 0.9929, 0.0643], ["S", 0.4994, 0.6601, 0.006], ["S", 0.4993, 0.6594, 0.1218], ["Mo", 0.6662, 0.1604, 0.0637], ["S", 0.3314, 0.8252, 0.0063], ["S", 0.3323, 0.8282, 0.1214], ["Mo", 0.8317, 0.4933, 0.0639], ["S", 0.5002, 0.1606, 0.0057], ["S", 0.4992, 0.1604, 0.1214], ["Mo", 0.9987, 0.8265, 0.0638], ["S", 0.6658, 0.4931, 0.0059], ["S", 0.6653, 0.4932, 0.1217], ["Mo", 0.9983, 0.3263, 0.0635], ["S", 0.667, 0.9927, 0.007], ["S", 0.6657, 0.9936, 0.1218], ["O", 0.3308, 0.7538, 0.673], ["O", 0.2822, 0.9008, 0.8386], ["O", 0.7127, 0.9611, 0.5432], ["Ti", 0.9714, 0.6364, 0.3612], ["O", 0.7519, 0.223, 0.5944], ["O", 0.6353, 0.9733, 0.3285], ["O", 0.129, 0.7212, 0.4187], ["O", 0.5607, 0.2819, 0.4793], ["O", 0.0244, 0.6716, 0.5046], ["O", 0.4797, 0.4606, 0.7348], ["O", 0.574, 0.0363, 0.4151], ["O", 0.9084, 0.7344, 0.4186], ["Ti", 0.6238, 0.2696, 0.6319], ["O", 0.8699, 0.2458, 0.395], ["O", 0.5865, 0.9422, 0.7388], ["O", 0.7008, 0.7144, 0.78], ["Ta", 0.6378, 0.4789, 0.772], ["O", 0.3159, 0.6612, 0.2145], ["O", 0.6336, 0.6104, 0.485], ["O", 0.8472, 0.2268, 0.304], ["O", 0.352, 0.9918, 0.6364], ["Ta", 0.1991, 0.0014, 0.3474], ["Ti", 0.0918, 0.843, 0.4543], ["Ta", 0.4931, 0.4081, 0.4625], ["O", 0.13, 0.013, 0.6534], ["O", 0.33, 0.4145, 0.437], ["Ti", 0.3056, 0.1364, 0.6168], ["Ti", 0.7008, 0.1438, 0.3597], ["O", 0.4609, 0.4115, 0.3019], ["O", 0.6725, 0.3887, 0.2485], ["Ti", 0.4556, 0.9544, 0.6724], ["O", 0.5169, 0.6965, 0.2842], ["O", 0.6152, 0.492, 0.4059], ["O", 0.3174, 0.5462, 0.6542], ["Ta", 0.6386, 0.4088, 0.3097], ["O", 0.5026, 0.0224, 0.5317], ["O", 0.5885, 0.0927, 0.8254], ["Ta", 0.6214, 0.5891, 0.5593], ["Ta", 0.5061, 0.8558, 0.534], ["O", 0.8125, 0.1504, 0.9041], ["Ti", 0.7808, 0.0475, 0.6117], ["O", 0.0208, 0.1261, 0.4751], ["O", 0.8449, 0.9558, 0.6488], ["O", 0.3812, 0.7574, 0.3734], ["O", 0.2988, 0.9549, 0.4673], ["Ti", 0.8972, 0.58, 0.689], ["O", 0.6125, 0.1436, 0.6805], ["O", 0.3937, 0.0006, 0.7388], ["Ta", 0.0002, 0.3308, 0.3422], ["O", 0.057, 0.7281, 0.604], ["O", 0.7572, 0.4406, 0.6549], ["O", 0.3277, 0.7538, 0.5722], ["O", 0.3136, 0.208, 0.4737], ["O", 0.9731, 0.0752, 0.7357], ["O", 0.5005, 0.9566, 0.9192], ["Ta", 0.1766, 0.6572, 0.6158], ["O", 0.7738, 0.5493, 0.5618], ["Ta", 0.6253, 0.1385, 0.759], ["O", 0.0986, 0.2325, 0.3733], ["Ta", 0.978, 0.9327, 0.6918], ["Ta", 0.5562, 0.7691, 0.7649], ["O", 0.3487, 0.9812, 0.3615], ["Ti", 0.2188, 0.5652, 0.7198], ["O", 0.0768, 0.9048, 0.7508], ["O", 0.6231, 0.2504, 0.3425], ["O", 0.0074, 0.8867, 0.5084], ["O", 0.269, 0.4762, 0.344], ["O", 0.7417, 0.7991, 0.356], ["Ti", 0.1673, 0.196, 0.4339], ["O", 0.3166, 0.2157, 0.3754], ["O", 0.1811, 0.7031, 0.7573], ["Ta", 0.7212, 0.702, 0.4153], ["O", 0.8873, 0.7378, 0.6779], ["O", 0.938, 0.1483, 0.5674], ["O", 0.1538, 0.5006, 0.4351], ["Ti", 0.4008, 0.9017, 0.4163], ["Ta", 0.0089, 0.5221, 0.4614], ["O", 0.0702, 0.816, 0.3306], ["Ti", 0.4654, 0.9281, 0.8598], ["O", 0.9212, 0.368, 0.5064], ["O", 0.0631, 0.565, 0.6784], ["Ta", 0.2263, 0.8803, 0.7726], ["O", 0.6188, 0.4818, 0.8358], ["O", 0.0299, 0.5169, 0.3359], ["O", 0.0869, 0.4822, 0.5865], ["O", 0.4361, 0.7915, 0.4724], ["O", 0.8793, 0.4895, 0.4154], ["Ti", 0.9336, 0.7236, 0.5541], ["O", 0.8361, 0.5481, 0.7517], ["O", 0.4981, 0.2233, 0.5795], ["Ti", 0.8811, 0.9664, 0.5094], ["Ta", 0.9885, 0.2469, 0.721], ["O", 0.1153, 0.9972, 0.4118], ["O", 0.5356, 0.8162, 0.8299], ["Ta", 0.4087, 0.1234, 0.5128], ["O", 0.2539, 0.2725, 0.6251], ["O", 0.595, 0.2908, 0.761], ["O", 0.5371, 0.541, 0.6291], ["O", 0.9198, 0.2242, 0.6585], ["O", 0.204, 0.1169, 0.2924], ["O", 0.8204, 0.2187, 0.7565], ["O", 0.4662, 0.4249, 0.5351], ["O", 0.589, 0.7376, 0.6936], ["O", 0.2494, 0.0656, 0.5558], ["O", 0.0619, 0.4333, 0.7623], ["O", 0.8061, 0.575, 0.3292], ["O", 0.5304, 0.705, 0.5686], ["Ta", 0.2726, 0.3014, 0.3234], ["O", 0.193, 0.3643, 0.7124], ["Ti", 0.5706, 0.7931, 0.3419], ["O", 0.8041, 0.787, 0.5604], ["Ti", 0.3263, 0.573, 0.4011], ["O", 0.4594, 0.2755, 0.6649], ["Ti", 0.9313, 0.31, 0.5679], ["Ta", 0.3823, 0.4033, 0.6708], ["O", 0.778, 0.8697, 0.4588], ["O", 0.1151, 0.3051, 0.2811], ["O", 0.3703, 0.6278, 0.7596], ["O", 0.5232, 0.6654, 0.4017], ["Ti", 0.4913, 0.7102, 0.6393], ["O", 0.5728, 0.9173, 0.626], ["H", 0.4943, 0.5991, 0.2843], ["H", 0.3934, 0.6877, 0.2376], ["H", 0.0556, 0.2259, 0.2603], ["H", 0.2352, 0.6322, 0.2354], ["H", 0.7187, 0.0838, 0.9153], ["H", 0.728, 0.7254, 0.8147], ["H", 0.9988, 0.4643, 0.7741], ["H", 0.7951, 0.1948, 0.8764]]}, "structure_after_r2scan": {"lattice_angstrom": [[11.0, 0.0, 0.0], [-5.5, 9.526, 0.0], [0.0, 0.0, 26.883]], "sites_fractional": [["Mo", 0.109, 0.6282, 0.0931], ["S", 0.7754, 0.295, 0.0349], ["S", 0.7758, 0.2947, 0.1512], ["Mo", 0.2758, 0.9618, 0.0926], ["S", 0.9422, 0.628, 0.0352], ["S", 0.9424, 0.6278, 0.1515], ["Mo", 0.109, 0.128, 0.093], ["S", 0.7757, 0.7948, 0.0351], ["S", 0.7751, 0.7939, 0.1513], ["Mo", 0.2752, 0.4614, 0.093], ["S", 0.9418, 0.1275, 0.035], ["S", 0.9425, 0.1282, 0.1512], ["Mo", 0.4422, 0.7948, 0.0929], ["S", 0.1087, 0.4615, 0.0348], ["S", 0.1077, 0.4604, 0.1509], ["Mo", 0.4424, 0.2949, 0.0929], ["S", 0.1085, 0.9611, 0.0349], ["S", 0.1094, 0.9614, 0.1511], ["Mo", 0.6085, 0.628, 0.0929], ["S", 0.2755, 0.2947, 0.035], ["S", 0.2758, 0.295, 0.1511], ["Mo", 0.7754, 0.961, 0.0934], ["S", 0.4418, 0.6281, 0.0348], ["S", 0.4418, 0.6278, 0.1511], ["Mo", 0.6092, 0.1281, 0.093], ["S", 0.2755, 0.7945, 0.0347], ["S", 0.2759, 0.7963, 0.1506], ["Mo", 0.7754, 0.4614, 0.0933], ["S", 0.4429, 0.1286, 0.0348], ["S", 0.4425, 0.1282, 0.151], ["Mo", 0.9422, 0.7946, 0.0932], ["S", 0.6091, 0.4615, 0.0349], ["S", 0.6083, 0.4617, 0.1509], ["Mo", 0.9419, 0.2946, 0.0928], ["S", 0.6099, 0.9617, 0.035], ["S", 0.6086, 0.9611, 0.1513], ["O", 0.3505, 0.7667, 0.6623], ["O", 0.3171, 0.8946, 0.8284], ["O", 0.7411, 0.9803, 0.5306], ["Ti", 0.9928, 0.6587, 0.3545], ["O", 0.7696, 0.2424, 0.5864], ["O", 0.6521, 0.993, 0.3205], ["O", 0.1414, 0.7261, 0.408], ["O", 0.5723, 0.2874, 0.4693], ["O", 0.0386, 0.6742, 0.4941], ["O", 0.4995, 0.473, 0.7238], ["O", 0.6017, 0.0566, 0.4084], ["O", 0.934, 0.7556, 0.4105], ["Ti", 0.6393, 0.2784, 0.6244], ["O", 0.8969, 0.2717, 0.386], ["O", 0.6133, 0.9532, 0.7311], ["O", 0.7309, 0.7301, 0.765], ["Ta", 0.6568, 0.4904, 0.7613], ["O", 0.2505, 0.6249, 0.2431], ["O", 0.6633, 0.6062, 0.471], ["O", 0.8677, 0.2433, 0.2956], ["O", 0.3881, 0.0132, 0.6256], ["Ta", 0.2236, 0.0163, 0.3377], ["Ti", 0.111, 0.8549, 0.4446], ["Ta", 0.5017, 0.41, 0.4516], ["O", 0.1633, 0.0265, 0.6514], ["O", 0.3401, 0.4217, 0.4269], ["Ti", 0.3252, 0.1499, 0.6082], ["Ti", 0.726, 0.1651, 0.351], ["O", 0.4768, 0.4218, 0.2916], ["O", 0.7264, 0.4401, 0.2523], ["Ti", 0.4821, 0.9667, 0.6628], ["O", 0.5279, 0.7196, 0.2753], ["O", 0.6109, 0.4819, 0.3911], ["O", 0.3304, 0.556, 0.6425], ["Ta", 0.6549, 0.4324, 0.3101], ["O", 0.5178, 0.0328, 0.5258], ["O", 0.596, 0.1027, 0.8191], ["Ta", 0.6413, 0.5981, 0.5459], ["Ta", 0.5357, 0.874, 0.5249], ["O", 0.7283, 0.0469, 0.8892], ["Ti", 0.8151, 0.0635, 0.6068], ["O", 0.0316, 0.1299, 0.4642], ["O", 0.8786, 0.9675, 0.6402], ["O", 0.4041, 0.7714, 0.3665], ["O", 0.3195, 0.9643, 0.458], ["Ti", 0.9174, 0.5864, 0.6815], ["O", 0.6343, 0.1572, 0.6738], ["O", 0.416, 0.0067, 0.7298], ["Ta", 0.0244, 0.3518, 0.332], ["O", 0.0885, 0.7504, 0.5917], ["O", 0.7694, 0.4498, 0.649], ["O", 0.3567, 0.7615, 0.5638], ["O", 0.3244, 0.2135, 0.465], ["O", 0.9931, 0.0839, 0.7297], ["O", 0.4581, 0.9049, 0.9177], ["Ta", 0.198, 0.6685, 0.6046], ["O", 0.7938, 0.5608, 0.5553], ["Ta", 0.6399, 0.1458, 0.7541], ["O", 0.1156, 0.243, 0.3628], ["Ta", 0.0081, 0.9427, 0.6881], ["Ta", 0.5779, 0.7785, 0.7555], ["O", 0.3719, 0.9949, 0.3529], ["Ti", 0.2362, 0.5753, 0.7094], ["O", 0.0994, 0.9155, 0.7476], ["O", 0.6434, 0.2684, 0.3371], ["O", 0.0314, 0.8961, 0.4988], ["O", 0.2803, 0.4861, 0.334], ["O", 0.7605, 0.8206, 0.3461], ["Ti", 0.1794, 0.2037, 0.4242], ["O", 0.3335, 0.2281, 0.3653], ["O", 0.1944, 0.7111, 0.7443], ["Ta", 0.7387, 0.6942, 0.3968], ["O", 0.9199, 0.75, 0.6697], ["O", 0.9635, 0.1746, 0.5637], ["O", 0.166, 0.5079, 0.4221], ["Ti", 0.4296, 0.9209, 0.4081], ["Ta", 0.0189, 0.5251, 0.4499], ["O", 0.0909, 0.8304, 0.3209], ["Ti", 0.498, 0.9288, 0.859], ["O", 0.9264, 0.3673, 0.4928], ["O", 0.0813, 0.5733, 0.6661], ["Ta", 0.2516, 0.8869, 0.7655], ["O", 0.6327, 0.4968, 0.8244], ["O", 0.0356, 0.5324, 0.3265], ["O", 0.0991, 0.4965, 0.5729], ["O", 0.4639, 0.81, 0.4635], ["O", 0.8866, 0.504, 0.4069], ["Ti", 0.956, 0.7336, 0.5433], ["O", 0.8574, 0.5569, 0.7441], ["O", 0.514, 0.2418, 0.5698], ["Ti", 0.8866, 0.9605, 0.4948], ["Ta", 0.0018, 0.2536, 0.7169], ["O", 0.1372, 0.0087, 0.4017], ["O", 0.5558, 0.8123, 0.821], ["Ta", 0.4242, 0.1318, 0.505], ["O", 0.2688, 0.2814, 0.6155], ["O", 0.6146, 0.3019, 0.7526], ["O", 0.5489, 0.5469, 0.6166], ["O", 0.9204, 0.2204, 0.6564], ["O", 0.2264, 0.1284, 0.2821], ["O", 0.8368, 0.2242, 0.7541], ["O", 0.4758, 0.4413, 0.5222], ["O", 0.602, 0.7439, 0.6819], ["O", 0.2646, 0.073, 0.5478], ["O", 0.0786, 0.4454, 0.7535], ["O", 0.807, 0.6138, 0.3346], ["O", 0.5608, 0.7211, 0.5573], ["Ta", 0.2872, 0.3109, 0.3123], ["O", 0.2064, 0.3752, 0.7026], ["Ti", 0.5895, 0.812, 0.3336], ["O", 0.8209, 0.7942, 0.5453], ["Ti", 0.3436, 0.5819, 0.391], ["O", 0.4737, 0.2856, 0.6563], ["Ti", 0.9413, 0.3247, 0.5559], ["Ta", 0.3987, 0.416, 0.6602], ["O", 0.7895, 0.8637, 0.4453], ["O", 0.1278, 0.3108, 0.2714], ["O", 0.3893, 0.6403, 0.7478], ["O", 0.5426, 0.6688, 0.3899], ["Ti", 0.5087, 0.7201, 0.6273], ["O", 0.6016, 0.932, 0.6164], ["H", 0.5251, 0.6331, 0.2664], ["H", 0.3441, 0.6796, 0.2569], ["H", 0.0647, 0.2321, 0.251], ["H", 0.1973, 0.6662, 0.2556], ["H", 0.7215, 0.0278, 0.9246], ["H", 0.7696, 0.7501, 0.7984], ["H", 0.0185, 0.476, 0.7684], ["H", 0.7651, 0.147, 0.8865]]}, "definitions": "The barrier for holes is the channel's valence edge less the insulator's, and that for electrons is the insulator's conduction edge less the channel's. By our own rule, the glass's valence edge passes over one filled level for every 20 anions, which in oxides usually puts it 0.2 to 0.7 eV under the highest, and with nitrogen can put it further. Its conduction edge passes over up to as many empty levels that are spread over fewer than ten atoms.", "run_times": ["r²SCAN and HSE06 on the channel in our DFT code, 2 runs (3 to 12 atoms): 8 to 30 s each on 16 vCPUs (AMD EPYC, Intel Xeon).", "melt, quench and vibrations of the glass with PET-MAD, 6 runs (104 atoms): 1,567 to 2,513 s each on 4 vCPUs (AMD EPYC).", "r²SCAN relaxation of the glass in our DFT code, 6 runs (104 atoms): 155 to 322 s each on 16 vCPUs (AMD EPYC, Intel Xeon).", "levels of the glass in our DFT code, once with HSE06 and twice with dielectric-dependent PBE0, 6 runs (104 atoms): 269 to 443 s each on 16 vCPUs (AMD EPYC, Intel Xeon).", "melt and quench of the film with PET-MAD, 16 runs (129 atoms): 1,943 to 2,705 s each on 4 vCPUs (AMD EPYC).", "relaxation of the sheet on the film with PET-MAD and D3, 16 runs (165 atoms): 451 to 727 s each on 4 vCPUs (AMD EPYC).", "r²SCAN+rVV10 relaxation of the stack in our DFT code, 16 runs (165 atoms): 68 to 344 s each on 16 vCPUs (AMD EPYC, Intel Xeon)."]}